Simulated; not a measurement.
{"material": "In on InAs(001)", "family": "semiconductors under one contact", "design": {"semiconductor": "InAs", "face": "(001)", "contact": "In"}, "name": "In on InAs(001)", "semiconductor": "InAs", "semiconductor_face": "(001)", "contact": "In", "contact_structure": "body-centred tetragonal", "contact_space_group": "I4/mmm", "spin": "none, so any magnetic order is left out", "terminating_element": null, "segregated_element": null, "method": "Periodic cells of alternating semiconductor and contact, each with two interfaces and its own orientation of the contact, which takes the strain. The learned potential PET-MAD chose each cell's endings and arrangement. Our DFT code then relaxed all but the semiconductor's middle in r²SCAN (PAW, 480 eV). A barrier joins r²SCAN's Fermi level to the bulk's HSE06 band edges through the electrostatic potential in that middle, with spin–orbit coupling in the valence edge. It and the interface energy are means of the cell's two interfaces. The interface energy is against the bulk semiconductor and the strained contact, whose strain energy is the learned potential's, at the chemical potentials given, which are in the middle of any range that is left free, and against the pure element for any added atoms. That with no reservoir has each cell at the potentials that favour it least, of those that the two crystals allow. A relaxation has settled once its forces are under 0.12 eV/Å and the next step promises under 0.03 eV, or once they are under 0.35 eV/Å and two steps have gained under 0.03 eV.", "check_against_measurements": {"summary": "The calculated electron barriers were compared with 84 published values, for cleanly laid metals and a few silicides on 16 semiconductors, and their difference between two semiconductors under one contact was 0.42 eV off (root mean square), or 0.38 eV without two partly finished cases. Diamond, SiC, GaN and ZnO were then set aside, as their barriers had been 0.6 to 1.2 eV off in separate checks of changing the contact, and on the other eleven it was 0.30 eV off, against 0.58 eV for predicting none, with barriers that were 0.16 eV too low on average, and nearly 0.4 eV on ZnS, ZnTe and CdTe. The difference between two contacts on one III–V crystal was worse than predicting none, and so was that between two nitrides or other such compounds on Si or Ge. On Ge, counting a later comparison, six of the seven contacts that were calculated under 0.35 eV measure 0.49 to 0.60. The ordered alloys, InAs, GaSb, AlSb, AlP, BP, BAs, BeTe, CdSe, the polar faces of CdS, compound contacts on any of these but Si and Ge, hole barriers, interface energies and the effect of changing the face are unchecked.", "properties": {"electron barrier": {"bar": "missed, with an error in a change of 0.42 eV, against a bar of 0.40 and 1.50 for predicting no change, once two partly finished cases are counted", "least_change_taken_as_resolved": "0.45 eV"}}, "failed": {"a barrier's change between two contacts on one III–V crystal": "an error in a change of 0.22 eV, against a bar of 0.40 and 0.17 for predicting no change", "a barrier's change between two nitrides or other such compounds on Si or Ge": "an error in a change of 0.36 eV, against a bar of 0.40 and 0.26 for predicting no change"}}, "notes": ["arsenic's chemical potential is against its layers as r²SCAN relaxed them, which lie much further apart than in grey arsenic", "every interface is clean and at 0 K; the search lets the outer 3 to 4 Å of each crystal mix, which for a reactive metal can take up most or all of the contact, as that may be only 11 Å thick", "the search is short and can miss the lowest arrangement, and the barriers have no image lowering or band bending", "the k-mesh is shifted to leave out the zone's centre, so states at a band's very edge aren't sampled; a negative barrier means that the Fermi level lies in the band, and its size is rough", "VASP supplied the band edges' small steps from the k-mesh to the true extrema, and the spin–orbit shift"], "caution": "Some of these results are doubtful; see the notes after them.", "electron_barrier_eV": -0.28, "hole_barrier_eV": 0.53, "hse06_band_gap_eV": 0.25, "interface_energy_J_per_m2": 0.43, "interface_energy_with_no_reservoir_J_per_m2": 0.43, "values_are": "means over the cells", "cells_without_a_result": 0, "barrier_standard_error_eV": 0.07, "barrier_standard_error_is": "from the 0.14 eV by which such a contact's cells usually scatter", "chemical_potentials_against_the_elements_eV": {"In": 0.0, "As": -0.78}, "cells": [{"contact_face": "(101)", "contact_strains_percent": [2.5, -5.8], "area_angstrom2": 37.3, "formula": "As16In34", "electron_barrier_eV": -0.36, "hole_barrier_eV": 0.61, "interface_energy_J_per_m2": 0.51, "k_mesh": [4, 4, 1], "largest_force_eV_per_angstrom": 0.087, "relaxation_settled": true, "thickest_mixed_layer_angstrom": 0.0, "contact_atoms": 17, "contact_atoms_over_3.6_angstrom_from_the_semiconductors": 9, "structure_from_the_learned_potential": {"lattice_angstrom": [[4.319, 4.319, 0.0], [-4.319, 4.319, 0.0], [0.754, 3.629, 38.192]], "species": ["In", "In", "In", "In", "In", "In", "In", "In", "As", "As", "In", "In", "As", "As", "In", "In", "As", "As", "In", "In", "As", "As", "In", "In", "As", "As", "In", "In", "As", "As", "In", "In", "As", "As", "In", "In", "As", "As", "In", "In", "In", "In", "In", "In", "In", "In", "In", "In", "In", "In"], "cartesian_positions_angstrom": [[-2.199, 6.584, -15.763], [-2.18, 1.938, -15.607], [-0.173, 4.28, -15.378], [4.41, 4.26, -15.557], [-0.033, 6.508, -13.372], [0.023, 2.037, -13.368], [2.144, 6.468, -11.489], [-2.157, 6.476, -11.449], [-2.15, 4.302, -9.946], [2.153, 4.32, -9.939], [-0.001, 4.313, -8.382], [-4.315, 4.314, -8.398], [0.001, 2.15, -6.882], [0.0, 6.476, -6.882], [-2.16, 2.16, -5.344], [2.16, 2.16, -5.344], [-2.16, 4.319, -3.818], [2.16, 4.319, -3.818], [4.319, 4.319, -2.29], [0.0, 4.319, -2.29], [0.0, 2.16, -0.764], [0.0, 6.478, -0.764], [-2.16, 2.16, 0.764], [2.16, 2.16, 0.764], [-2.16, 4.319, 2.29], [2.16, 4.319, 2.29], [4.319, 4.319, 3.818], [0.0, 4.319, 3.818], [0.0, 2.16, 5.344], [0.0, 6.478, 5.344], [2.158, 6.484, 6.866], [-2.16, 6.486, 6.865], [-2.163, 4.326, 8.4], [2.161, 4.324, 8.402], [-0.003, 4.329, 9.904], [-0.0, 0.013, 9.917], [0.011, 6.483, 11.466], [-0.006, 2.177, 11.471], [2.167, 2.183, 12.974], [2.16, 6.479, 13.012], [-2.266, 4.36, 14.892], [2.183, 4.304, 14.9], [-0.034, 4.178, 16.909], [-0.055, 8.74, 17.064], [2.261, 2.141, 17.307], [-2.363, 2.163, 17.139], [0.645, 5.325, 19.8], [-2.557, 4.223, 19.92], [-1.374, 7.633, 20.188], [-0.272, 2.182, 19.532]]}, "structure_relaxed_in_r2scan": {"lattice_angstrom": [[4.319, 4.319, 0.0], [-4.319, 4.319, 0.0], [0.764, 3.506, 37.413]], "species": ["In", "In", "In", "In", "In", "In", "In", "In", "As", "As", "In", "In", "As", "As", "In", "In", "As", "As", "In", "In", "As", "As", "In", "In", "As", "As", "In", "In", "As", "As", "In", "In", "As", "As", "In", "In", "As", "As", "In", "In", "In", "In", "In", "In", "In", "In", "In", "In", "In", "In"], "cartesian_positions_angstrom": [[-2.215, 6.604, -15.632], [-2.175, 2.04, -15.527], [-0.127, 4.253, -15.2], [4.328, 4.205, -15.496], [-0.018, 6.472, -13.315], [0.013, 1.879, -13.356], [2.188, 6.493, -11.507], [-2.168, 6.516, -11.489], [-2.158, 4.334, -9.969], [2.133, 4.342, -9.947], [-0.014, 4.324, -8.392], [-4.324, 4.318, -8.419], [-0.002, 2.155, -6.877], [-0.003, 6.487, -6.874], [-2.16, 2.16, -5.344], [2.16, 2.16, -5.344], [-2.16, 4.319, -3.818], [2.16, 4.319, -3.818], [4.319, 4.319, -2.29], [0.0, 4.319, -2.29], [0.0, 2.16, -0.764], [0.0, 6.478, -0.764], [-2.16, 2.16, 0.764], [2.16, 2.16, 0.764], [-2.16, 4.319, 2.29], [2.16, 4.319, 2.29], [4.319, 4.319, 3.818], [0.0, 4.319, 3.818], [0.0, 2.16, 5.344], [0.0, 6.478, 5.344], [2.158, 6.482, 6.88], [-2.159, 6.476, 6.88], [-2.169, 4.319, 8.421], [2.162, 4.318, 8.412], [0.001, 4.312, 9.94], [-0.01, 0.004, 9.967], [0.01, 6.462, 11.499], [0.001, 2.171, 11.524], [2.183, 2.165, 13.048], [2.157, 6.539, 13.071], [-2.42, 4.359, 14.942], [2.16, 4.323, 14.884], [-0.045, 4.166, 16.81], [-0.111, 8.654, 17.082], [2.293, 2.102, 17.277], [-2.286, 2.142, 17.149], [0.473, 5.38, 19.492], [-2.477, 4.035, 19.528], [-1.31, 7.86, 19.872], [-0.008, 2.211, 19.173]]}}, {"contact_face": "(211)", "contact_strains_percent": [4.2, -5.2], "area_angstrom2": 56.0, "formula": "As24In53", "electron_barrier_eV": -0.27, "hole_barrier_eV": 0.52, "interface_energy_J_per_m2": 0.36, "k_mesh": [6, 4, 1], "largest_force_eV_per_angstrom": 0.059, "relaxation_settled": true, "thickest_mixed_layer_angstrom": 0.0, "contact_atoms": 26, "contact_atoms_over_3.6_angstrom_from_the_semiconductors": 15, "structure_from_the_learned_potential": {"lattice_angstrom": [[4.319, 4.319, 0.0], [-8.638, 4.319, 0.0], [-0.616, 0.976, 39.149]], "species": ["In", "In", "In", "In", "In", "In", "In", "In", "In", "In", "In", "In", "As", "As", "As", "In", "In", "In", "As", "As", "As", "In", "In", "In", "As", "As", "As", "In", "In", "In", "As", "As", "As", "In", "In", "In", "As", "As", "As", "In", "In", "In", "As", "As", "As", "In", "In", "In", "As", "As", "As", "In", "In", "In", "As", "As", "As", "In", "In", "In", "In", "In", "In", "In", "In", "In", "In", "In", "In", "In", "In", "In", "In", "In", "In", "In", "In"], "cartesian_positions_angstrom": [[-0.46, 2.985, -16.335], [-6.087, 5.652, -16.043], [-3.523, 3.561, -15.996], [-4.183, 8.282, -14.962], [-1.85, 6.0, -15.325], [1.51, 4.899, -14.497], [0.203, 2.261, -13.476], [-4.391, 5.705, -13.446], [-4.424, 2.759, -13.154], [-2.347, 6.462, -11.444], [-2.009, 2.162, -11.566], [-6.378, 6.452, -11.436], [-2.151, 4.282, -9.952], [2.192, 4.341, -9.986], [-6.522, 4.299, -9.9], [-4.318, 4.284, -8.397], [0.015, 4.326, -8.426], [4.292, 4.33, -8.352], [-4.322, 6.458, -6.884], [0.001, 2.182, -6.875], [0.005, 6.459, -6.876], [-2.16, 2.16, -5.344], [-2.16, 6.478, -5.344], [2.16, 2.16, -5.344], [-2.16, 4.319, -3.818], [-6.478, 4.319, -3.818], [2.16, 4.319, -3.818], [-4.319, 8.638, -2.29], [0.0, 4.319, -2.29], [-4.319, 4.319, -2.29], [0.0, 2.16, -0.764], [-4.319, 2.16, -0.764], [-4.319, 6.478, -0.764], [-2.16, 6.478, 0.764], [-6.478, 6.478, 0.764], [-2.16, 2.16, 0.764], [-6.478, 4.319, 2.29], [2.16, 4.319, 2.29], [-2.16, 4.319, 2.29], [0.0, 4.319, 3.818], [-4.319, 4.319, 3.818], [0.0, 0.0, 3.818], [-4.319, 2.16, 5.344], [-4.319, 6.478, 5.344], [0.0, 2.16, 5.344], [-6.474, 6.51, 6.862], [-2.167, 2.145, 6.865], [-2.16, 6.479, 6.858], [-6.431, 4.334, 8.369], [-2.205, 4.312, 8.385], [2.158, 4.326, 8.434], [-0.064, 4.314, 9.891], [-8.57, 4.344, 9.869], [-4.326, 4.327, 9.965], [-0.062, 6.443, 11.476], [-4.286, 6.546, 11.466], [0.02, 2.157, 11.459], [-2.165, 1.686, 12.872], [2.173, 2.689, 12.932], [-2.188, 6.455, 13.111], [-2.665, 3.909, 14.694], [-5.727, 4.718, 14.657], [1.844, 4.43, 15.411], [-3.981, 7.719, 15.812], [-0.664, 6.033, 15.905], [-1.232, 2.789, 17.183], [1.708, 1.824, 17.218], [-3.909, 4.901, 17.322], [0.606, 5.528, 18.684], [-2.124, 7.412, 18.374], [3.397, 4.19, 18.69], [0.486, 2.712, 20.151], [-2.488, 4.003, 19.979], [-5.215, 5.643, 20.317], [-8.016, 4.044, 21.326], [-2.374, 1.013, 21.682], [-5.247, 2.351, 21.133]]}, "structure_relaxed_in_r2scan": {"lattice_angstrom": [[4.319, 4.319, 0.0], [-8.638, 4.319, 0.0], [-0.8, 0.776, 39.314]], "species": ["In", "In", "In", "In", "In", "In", "In", "In", "In", "In", "In", "In", "As", "As", "As", "In", "In", "In", "As", "As", "As", "In", "In", "In", "As", "As", "As", "In", "In", "In", "As", "As", "As", "In", "In", "In", "As", "As", "As", "In", "In", "In", "As", "As", "As", "In", "In", "In", "As", "As", "As", "In", "In", "In", "As", "As", "As", "In", "In", "In", "In", "In", "In", "In", "In", "In", "In", "In", "In", "In", "In", "In", "In", "In", "In", "In", "In"], "cartesian_positions_angstrom": [[-0.408, 2.949, -16.416], [-6.032, 5.758, -16.12], [-3.487, 3.44, -16.093], [-4.212, 8.317, -14.933], [-1.953, 5.95, -15.342], [1.452, 4.861, -14.563], [0.231, 2.247, -13.47], [-4.478, 5.71, -13.442], [-4.465, 2.752, -13.241], [-2.381, 6.466, -11.47], [-2.072, 2.181, -11.603], [-6.395, 6.466, -11.385], [-2.155, 4.286, -9.949], [2.185, 4.368, -9.964], [-6.516, 4.291, -9.88], [-4.31, 4.281, -8.4], [0.005, 4.324, -8.428], [4.293, 4.329, -8.353], [-4.322, 6.457, -6.873], [0.001, 2.182, -6.862], [0.003, 6.458, -6.864], [-2.16, 2.16, -5.344], [-2.16, 6.478, -5.344], [2.16, 2.16, -5.344], [-2.16, 4.319, -3.818], [-6.478, 4.319, -3.818], [2.16, 4.319, -3.818], [-4.319, 8.638, -2.29], [0.0, 4.319, -2.29], [-4.319, 4.319, -2.29], [0.0, 2.16, -0.764], [-4.319, 2.16, -0.764], [-4.319, 6.478, -0.764], [-2.16, 6.478, 0.764], [-6.478, 6.478, 0.764], [-2.16, 2.16, 0.764], [-6.478, 4.319, 2.29], [2.16, 4.319, 2.29], [-2.16, 4.319, 2.29], [0.0, 4.319, 3.818], [-4.319, 4.319, 3.818], [0.0, 0.0, 3.818], [-4.319, 2.16, 5.344], [-4.319, 6.478, 5.344], [0.0, 2.16, 5.344], [-6.473, 6.514, 6.862], [-2.164, 2.151, 6.866], [-2.156, 6.487, 6.864], [-6.428, 4.347, 8.361], [-2.191, 4.32, 8.373], [2.165, 4.333, 8.414], [-0.048, 4.313, 9.889], [-8.57, 4.367, 9.87], [-4.313, 4.363, 9.956], [-0.029, 6.466, 11.416], [-4.267, 6.574, 11.439], [0.044, 2.171, 11.458], [-2.159, 1.794, 12.88], [2.211, 2.576, 12.984], [-2.131, 6.491, 13.066], [-2.627, 4.052, 14.666], [-5.665, 4.656, 14.741], [1.863, 4.447, 15.322], [-3.916, 7.762, 15.768], [-0.676, 6.041, 16.037], [-1.451, 2.567, 17.175], [1.633, 1.983, 17.191], [-3.852, 5.065, 17.291], [0.658, 5.457, 18.858], [-1.95, 7.629, 18.423], [3.493, 3.966, 18.751], [0.371, 2.584, 20.098], [-2.502, 4.03, 19.954], [-5.235, 5.591, 20.524], [-8.074, 4.001, 21.505], [-2.498, 0.977, 21.801], [-5.392, 2.187, 21.256]]}}, {"contact_face": "(001)", "contact_strains_percent": [-5.8, -5.8], "area_angstrom2": 37.3, "formula": "As16In38", "electron_barrier_eV": -0.24, "hole_barrier_eV": 0.49, "interface_energy_J_per_m2": 0.45, "k_mesh": [4, 4, 1], "largest_force_eV_per_angstrom": 0.071, "relaxation_settled": true, "thickest_mixed_layer_angstrom": 0.0, "contact_atoms": 21, "contact_atoms_over_3.6_angstrom_from_the_semiconductors": 16, "structure_from_the_learned_potential": {"lattice_angstrom": [[4.319, 4.319, 0.0], [-4.319, 4.319, 0.0], [2.209, 0.025, 40.924]], "species": ["In", "In", "In", "In", "In", "In", "In", "In", "As", "As", "In", "In", "As", "As", "In", "In", "As", "As", "In", "In", "As", "As", "In", "In", "As", "As", "In", "In", "As", "As", "In", "In", "As", "As", "In", "In", "As", "As", "In", "In", "In", "In", "In", "In", "In", "In", "In", "In", "In", "In", "In", "In", "In", "In"], "cartesian_positions_angstrom": [[2.142, 6.46, -15.685], [2.142, 2.147, -15.686], [-0.022, 4.302, -15.491], [-4.338, 4.303, -15.494], [-0.006, 6.46, -13.369], [-0.005, 2.136, -13.369], [-2.167, 6.468, -11.468], [-2.168, 2.15, -11.469], [2.161, 4.309, -9.94], [-2.158, 4.309, -9.941], [-0.0, 4.314, -8.386], [4.32, 4.314, -8.386], [0.001, 2.154, -6.881], [0.001, 6.473, -6.881], [-2.16, 2.16, -5.344], [2.16, 2.16, -5.344], [-2.16, 4.319, -3.818], [2.16, 4.319, -3.818], [4.319, 4.319, -2.29], [0.0, 4.319, -2.29], [0.0, 2.16, -0.764], [0.0, 6.478, -0.764], [-2.16, 2.16, 0.764], [2.16, 2.16, 0.764], [-2.16, 4.319, 2.29], [2.16, 4.319, 2.29], [4.319, 4.319, 3.818], [0.0, 4.319, 3.818], [0.0, 2.16, 5.344], [0.0, 6.478, 5.344], [2.159, 6.485, 6.857], [-2.16, 6.485, 6.857], [-2.16, 4.325, 8.395], [2.158, 4.325, 8.395], [-0.002, 4.331, 9.905], [-0.002, 0.012, 9.905], [-0.001, 6.489, 11.462], [-0.0, 2.171, 11.462], [-2.16, 2.168, 12.987], [2.158, 2.168, 12.987], [-2.18, 4.331, 14.886], [2.144, 4.331, 14.886], [-0.015, 4.337, 17.001], [-0.014, 0.018, 17.008], [2.149, 2.178, 17.188], [-2.17, 2.177, 17.188], [-0.007, 2.166, 19.579], [-2.171, 4.32, 19.999], [2.156, 4.32, 20.001], [-0.007, 6.475, 19.579], [-2.15, 2.158, 22.516], [-4.309, 4.322, 22.806], [0.007, 4.322, 22.819], [-2.149, 6.48, 22.516]]}, "structure_relaxed_in_r2scan": {"lattice_angstrom": [[4.319, 4.319, 0.0], [-4.319, 4.319, 0.0], [2.188, 0.014, 40.811]], "species": ["In", "In", "In", "In", "In", "In", "In", "In", "As", "As", "In", "In", "As", "As", "In", "In", "As", "As", "In", "In", "As", "As", "In", "In", "As", "As", "In", "In", "As", "As", "In", "In", "As", "As", "In", "In", "As", "As", "In", "In", "In", "In", "In", "In", "In", "In", "In", "In", "In", "In", "In", "In", "In", "In"], "cartesian_positions_angstrom": [[2.155, 6.466, -15.619], [2.155, 2.147, -15.619], [-0.007, 4.307, -15.462], [-4.324, 4.307, -15.462], [-0.005, 6.467, -13.366], [-0.005, 2.148, -13.366], [-2.165, 6.473, -11.486], [-2.165, 2.154, -11.486], [2.158, 4.314, -9.94], [-2.161, 4.314, -9.94], [-0.001, 4.315, -8.392], [4.318, 4.315, -8.392], [-0.0, 2.156, -6.869], [-0.0, 6.475, -6.869], [-2.16, 2.16, -5.344], [2.16, 2.16, -5.344], [-2.16, 4.319, -3.818], [2.16, 4.319, -3.818], [4.319, 4.319, -2.29], [0.0, 4.319, -2.29], [0.0, 2.16, -0.764], [0.0, 6.478, -0.764], [-2.16, 2.16, 0.764], [2.16, 2.16, 0.764], [-2.16, 4.319, 2.29], [2.16, 4.319, 2.29], [4.319, 4.319, 3.818], [0.0, 4.319, 3.818], [0.0, 2.16, 5.344], [0.0, 6.478, 5.344], [2.16, 6.482, 6.87], [-2.159, 6.482, 6.87], [-2.16, 4.324, 8.396], [2.16, 4.324, 8.396], [-0.0, 4.325, 9.922], [-0.0, 0.006, 9.924], [-0.001, 6.484, 11.474], [-0.001, 2.167, 11.474], [-2.16, 2.167, 13.018], [2.158, 2.167, 13.018], [-2.184, 4.326, 14.923], [2.16, 4.326, 14.923], [-0.011, 4.327, 16.973], [-0.011, 0.008, 16.997], [2.148, 2.168, 17.115], [-2.171, 2.168, 17.115], [-0.012, 2.178, 19.192], [-2.187, 4.324, 19.972], [2.156, 4.324, 19.972], [-0.012, 6.472, 19.192], [-2.141, 2.16, 22.449], [-4.302, 4.321, 23.117], [0.017, 4.32, 23.116], [-2.141, 6.479, 22.448]]}}, {"contact_face": "(100)", "contact_strains_percent": [-0.7, -3.5], "area_angstrom2": 93.3, "formula": "As40In93", "electron_barrier_eV": -0.26, "hole_barrier_eV": 0.51, "interface_energy_J_per_m2": 0.38, "k_mesh": [4, 4, 1], "largest_force_eV_per_angstrom": 0.072, "relaxation_settled": true, "thickest_mixed_layer_angstrom": 0.0, "contact_atoms": 47, "contact_atoms_over_3.6_angstrom_from_the_semiconductors": 32, "structure_from_the_learned_potential": {"lattice_angstrom": [[4.319, 8.638, 0.0], [-8.638, 4.319, 0.0], [-4.397, 0.246, 40.324]], "species": ["In", "In", "In", "In", "In", "In", "In", "In", "In", "In", "In", "In", "In", "In", "In", "In", "In", "As", "As", "As", "As", "As", "In", "In", "In", "In", "In", "As", "As", "As", "As", "As", "In", "In", "In", "In", "In", "As", "As", "As", "As", "As", "In", "In", "In", "In", "In", "As", "As", "As", "As", "As", "In", "In", "In", "In", "In", "As", "As", "As", "As", "As", "In", "In", "In", "In", "In", "As", "As", "As", "As", "As", "In", "In", "In", "In", "In", "As", "As", "As", "As", "As", "In", "In", "In", "In", "In", "As", "As", "As", "As", "As", "In", "In", "In", "In", "In", "In", "In", "In", "In", "In", "In", "In", "In", "In", "In", "In", "In", "In", "In", "In", "In", "In", "In", "In", "In", "In", "In", "In", "In", "In", "In", "In", "In", "In", "In", "In", "In", "In", "In", "In", "In"], "cartesian_positions_angstrom": [[-5.155, 8.041, -15.49], [-2.02, 3.538, -15.147], [0.142, 8.818, -15.081], [-6.015, 5.105, -14.53], [-3.626, 11.282, -15.688], [-1.654, 6.505, -14.53], [0.942, 5.024, -14.148], [2.772, 8.365, -13.733], [-4.427, 2.68, -13.513], [0.103, 2.185, -13.327], [-4.049, 6.985, -12.848], [-4.55, 10.011, -13.102], [-2.309, 2.2, -11.52], [-2.154, 10.723, -11.558], [-1.468, 6.476, -11.391], [-6.444, 6.446, -11.348], [1.494, 6.434, -11.423], [-2.123, 4.326, -9.95], [-6.498, 4.227, -9.958], [2.111, 8.641, -9.996], [-2.092, 8.632, -9.931], [2.137, 4.329, -9.893], [-4.316, 4.34, -8.426], [-4.353, 12.922, -8.438], [-4.288, 8.64, -8.419], [0.025, 8.67, -8.348], [-0.01, 4.275, -8.337], [0.008, 10.837, -6.868], [-4.319, 6.486, -6.892], [-4.319, 10.787, -6.887], [-0.005, 2.101, -6.871], [0.0, 6.476, -6.873], [2.16, 6.478, -5.344], [-2.16, 2.16, -5.344], [-2.16, 6.478, -5.344], [-2.16, 10.797, -5.344], [-6.478, 6.478, -5.344], [2.16, 8.638, -3.818], [-2.16, 4.319, -3.818], [-2.16, 8.638, -3.818], [-6.478, 4.319, -3.818], [2.16, 4.319, -3.818], [-4.319, 8.638, -2.29], [0.0, 0.0, -2.29], [0.0, 4.319, -2.29], [0.0, 8.638, -2.29], [-4.319, 4.319, -2.29], [-4.319, 10.797, -0.764], [0.0, 2.16, -0.764], [0.0, 6.478, -0.764], [-4.319, 2.16, -0.764], [-4.319, 6.478, -0.764], [-2.16, 6.478, 0.764], [-2.16, 10.797, 0.764], [-6.478, 6.478, 0.764], [2.16, 6.478, 0.764], [-2.16, 2.16, 0.764], [-2.16, 8.638, 2.29], [-6.478, 4.319, 2.29], [2.16, 4.319, 2.29], [2.16, 8.638, 2.29], [-2.16, 4.319, 2.29], [0.0, 4.319, 3.818], [0.0, 8.638, 3.818], [-4.319, 4.319, 3.818], [-4.319, 8.638, 3.818], [4.319, 8.638, 3.818], [0.0, 6.478, 5.344], [-4.319, 2.16, 5.344], [-4.319, 6.478, 5.344], [-4.319, 10.797, 5.344], [0.0, 2.16, 5.344], [-6.48, 6.486, 6.863], [2.16, 6.487, 6.874], [-2.16, 2.162, 6.862], [-2.159, 6.488, 6.865], [-2.163, 10.805, 6.861], [-2.192, 4.321, 8.386], [-6.433, 8.638, 8.397], [-6.553, 4.322, 8.396], [-2.097, 8.652, 8.401], [2.163, 8.654, 8.421], [0.002, 4.317, 9.843], [-4.388, 4.318, 9.864], [-4.244, 8.658, 9.905], [0.034, 8.674, 9.972], [4.283, 8.64, 9.988], [0.07, 6.449, 11.42], [-4.355, 6.466, 11.409], [-0.021, 2.21, 11.484], [-4.379, 2.23, 11.508], [-4.328, 10.779, 11.524], [-2.148, 6.062, 12.799], [-2.192, 2.648, 12.94], [-6.49, 7.078, 12.931], [2.172, 5.694, 12.94], [-2.206, 10.884, 13.114], [-2.042, 8.425, 14.654], [-6.459, 4.636, 14.771], [-1.373, 4.472, 15.189], [0.628, 6.741, 15.286], [-2.396, 0.834, 15.221], [-4.694, 7.173, 15.439], [0.282, 2.15, 16.23], [-4.735, 11.176, 15.58], [-3.974, 4.245, 16.615], [2.122, 4.562, 17.138], [-0.726, 10.035, 16.885], [-2.03, 6.971, 17.374], [0.958, 7.254, 18.354], [-3.691, 9.657, 18.326], [-0.759, 4.26, 18.487], [-5.073, 6.436, 18.639], [-2.043, 1.376, 18.306], [-6.994, 3.94, 17.814], [2.144, 4.832, 20.267], [-2.43, 6.684, 20.43], [0.743, 1.722, 20.057], [-3.766, 3.684, 19.778], [3.614, 7.657, 20.184], [-0.979, 9.607, 20.004], [-5.294, 6.559, 21.834], [-0.75, 4.211, 21.62], [-6.297, 3.445, 21.874], [-2.311, 1.431, 21.77], [-3.689, 9.471, 21.85], [0.479, 7.3, 21.553], [-3.486, 4.43, 23.113], [0.585, 1.539, 23.374], [-0.19, 10.202, 23.975], [3.524, 7.412, 23.569], [-2.309, 7.324, 23.618], [1.87, 4.543, 23.479]]}, "structure_relaxed_in_r2scan": {"lattice_angstrom": [[4.319, 8.638, 0.0], [-8.638, 4.319, 0.0], [-4.34, 0.305, 40.338]], "species": ["In", "In", "In", "In", "In", "In", "In", "In", "In", "In", "In", "In", "In", "In", "In", "In", "In", "As", "As", "As", "As", "As", "In", "In", "In", "In", "In", "As", "As", "As", "As", "As", "In", "In", "In", "In", "In", "As", "As", "As", "As", "As", "In", "In", "In", "In", "In", "As", "As", "As", "As", "As", "In", "In", "In", "In", "In", "As", "As", "As", "As", "As", "In", "In", "In", "In", "In", "As", "As", "As", "As", "As", "In", "In", "In", "In", "In", "As", "As", "As", "As", "As", "In", "In", "In", "In", "In", "As", "As", "As", "As", "As", "In", "In", "In", "In", "In", "In", "In", "In", "In", "In", "In", "In", "In", "In", "In", "In", "In", "In", "In", "In", "In", "In", "In", "In", "In", "In", "In", "In", "In", "In", "In", "In", "In", "In", "In", "In", "In", "In", "In", "In", "In"], "cartesian_positions_angstrom": [[-5.19, 7.989, -15.518], [-1.991, 3.506, -15.122], [0.142, 8.811, -15.044], [-6.095, 5.045, -14.581], [-3.7, 11.242, -15.789], [-1.656, 6.486, -14.554], [0.992, 5.073, -14.185], [2.776, 8.385, -13.702], [-4.436, 2.735, -13.499], [0.127, 2.23, -13.349], [-4.051, 6.979, -12.848], [-4.509, 9.997, -13.163], [-2.259, 2.202, -11.536], [-2.168, 10.744, -11.555], [-1.429, 6.477, -11.401], [-6.452, 6.449, -11.36], [1.51, 6.445, -11.439], [-2.134, 4.332, -9.949], [-6.493, 4.239, -9.929], [2.121, 8.643, -9.984], [-2.103, 8.627, -9.932], [2.147, 4.339, -9.891], [-4.312, 4.34, -8.422], [-4.35, 12.927, -8.43], [-4.292, 8.641, -8.419], [0.02, 8.671, -8.363], [-0.007, 4.276, -8.352], [0.007, 10.833, -6.861], [-4.319, 6.486, -6.879], [-4.318, 10.791, -6.874], [-0.006, 2.11, -6.862], [0.0, 6.478, -6.865], [2.16, 6.478, -5.344], [-2.16, 2.16, -5.344], [-2.16, 6.478, -5.344], [-2.16, 10.797, -5.344], [-6.478, 6.478, -5.344], [2.16, 8.638, -3.818], [-2.16, 4.319, -3.818], [-2.16, 8.638, -3.818], [-6.478, 4.319, -3.818], [2.16, 4.319, -3.818], [-4.319, 8.638, -2.29], [0.0, 0.0, -2.29], [0.0, 4.319, -2.29], [0.0, 8.638, -2.29], [-4.319, 4.319, -2.29], [-4.319, 10.797, -0.764], [0.0, 2.16, -0.764], [0.0, 6.478, -0.764], [-4.319, 2.16, -0.764], [-4.319, 6.478, -0.764], [-2.16, 6.478, 0.764], [-2.16, 10.797, 0.764], [-6.478, 6.478, 0.764], [2.16, 6.478, 0.764], [-2.16, 2.16, 0.764], [-2.16, 8.638, 2.29], [-6.478, 4.319, 2.29], [2.16, 4.319, 2.29], [2.16, 8.638, 2.29], [-2.16, 4.319, 2.29], [0.0, 4.319, 3.818], [0.0, 8.638, 3.818], [-4.319, 4.319, 3.818], [-4.319, 8.638, 3.818], [4.319, 8.638, 3.818], [0.0, 6.478, 5.344], [-4.319, 2.16, 5.344], [-4.319, 6.478, 5.344], [-4.319, 10.797, 5.344], [0.0, 2.16, 5.344], [-6.478, 6.487, 6.873], [2.159, 6.472, 6.879], [-2.161, 2.155, 6.866], [-2.159, 6.486, 6.87], [-2.161, 10.8, 6.867], [-2.204, 4.316, 8.37], [-6.436, 8.635, 8.404], [-6.545, 4.318, 8.389], [-2.104, 8.648, 8.397], [2.153, 8.641, 8.404], [-0.019, 4.317, 9.845], [-4.385, 4.318, 9.882], [-4.241, 8.659, 9.933], [0.031, 8.661, 9.978], [4.276, 8.624, 9.974], [0.051, 6.438, 11.418], [-4.373, 6.459, 11.415], [-0.036, 2.196, 11.441], [-4.363, 2.218, 11.503], [-4.338, 10.786, 11.527], [-2.167, 6.16, 12.851], [-2.172, 2.502, 12.985], [-6.531, 7.093, 12.922], [2.153, 5.677, 12.957], [-2.193, 10.901, 13.105], [-2.003, 8.481, 14.722], [-6.526, 4.675, 14.709], [-1.442, 4.432, 15.175], [0.637, 6.682, 15.31], [-2.348, 0.753, 15.295], [-4.688, 7.221, 15.362], [0.318, 2.143, 16.296], [-4.69, 11.136, 15.58], [-4.068, 4.333, 16.533], [2.172, 4.599, 17.178], [-0.664, 10.08, 16.914], [-2.037, 7.046, 17.44], [0.947, 7.256, 18.391], [-3.679, 9.689, 18.446], [-0.815, 4.294, 18.492], [-5.026, 6.464, 18.657], [-2.069, 1.392, 18.347], [-6.91, 3.921, 17.859], [2.158, 4.825, 20.258], [-2.426, 6.633, 20.485], [0.769, 1.771, 19.937], [-3.79, 3.7, 19.715], [3.609, 7.7, 20.144], [-0.969, 9.558, 19.999], [-5.261, 6.54, 21.837], [-0.738, 4.129, 21.678], [-6.311, 3.466, 21.821], [-2.304, 1.4, 21.716], [-3.675, 9.488, 21.899], [0.445, 7.25, 21.551], [-3.491, 4.383, 23.123], [0.63, 1.502, 23.358], [-0.226, 10.207, 23.924], [3.54, 7.41, 23.599], [-2.356, 7.327, 23.635], [1.926, 4.539, 23.462]]}}], "notes_on_the_results": {"notes": ["at electron barriers under 0.11 eV the Fermi level is inside r²SCAN's own conduction band, whose electrons may hold the barrier up", "the learned potential has this contact's own cell up to 4% from r²SCAN's, so its choice of cells, and the strain energy that the interface energy rests on, are less sure"]}, "run_times": ["structure search with the learned potential PET-MAD, 5 runs (50 to 133 atoms): 326 to 812 s each on 16 vCPUs (AMD EPYC).", "r²SCAN relaxation in our DFT code, 4 runs (50 to 133 atoms): 68 to 250 s each on 16 vCPUs (AMD EPYC, Intel Xeon).", "r²SCAN single point in our DFT code (50 atoms): 120 s on 16 vCPUs (Intel Xeon).", "r²SCAN single point in our DFT code, 2 runs (54 to 77 atoms): 72 to 341 s each on 16 vCPUs (AMD EPYC, Intel Xeon).", "r²SCAN single point in our DFT code (133 atoms): 151 s on 60 vCPUs (AMD EPYC)."]}